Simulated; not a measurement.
{"property": "migration barrier, by several methods", "host": "GeO2", "host_structure": "α-quartz", "defect": "interstitial W", "charge": 2, "unpaired_electrons": 0, "definition": "The highest point of the lowest path that was found on which the guest can travel without end in at least one direction, counted from the defect's lowest form (a form is a relaxed local minimum), at a fixed charge and spin. As for diffusion in equilibrium, the path needn't pass through that form, though a guest that starts there has to get out of it first. The guest may take a host atom's site while that atom stays beside it (within 3.3 Å for the lowest form, unless the path has a lower one, and about 4.7 Å on the way, or 0.3 Å more in the larger cell). It leaves out the energy to form the defect, and any trapping at others. That path is r²SCAN's, for travel along [0 0 1]. A rough first look in r²SCAN tried the charges +6, +5, +4, +3 and +2. This one was taken as the lowest of those over part of the gap. It needn't be the stable one at a given Fermi level.", "in_every_method": "The structures are r²SCAN's, in fixed supercells on the host's r²SCAN lattice, and the other methods' values are at those. A method shares the doubts of those that it builds on. There is no zero-point, thermal or spin–orbit term, and the two functionals have no added dispersion term. The values are for supercells with no spin polarisation, and a state with opposite moments on two parts of the defect can be lower. A charged cell has a uniform background, and no correction, which would nearly cancel in a barrier.", "check_against_measurements": "The only measured barriers of interstitials in oxides were of H, Li and He in TiO₂, SnO₂ and In₂O₃. The methods agreed far better with each other than with those. The search can miss a lower form or path, which no later method would mend, and a measured barrier can include trapping or be along a harder direction.", "methods": [{"method": "r²SCAN", "program": "dft", "how": "Plane-wave PAW DFT, on the host's r²SCAN lattice, with the supercell fixed and all atoms free. Forms were relaxed from many starts and joined by climbing-image elastic bands, in r²SCAN at 420 eV, in 72 sites with one mean-value k-point. The search then went on from its low forms and hops in 243 sites with the Γ point. In all it took 454 relaxations and 587 bands in r²SCAN. r²SCAN's barrier is from single points on the deciding structures, at 520 eV with one mean-value k-point. Those runs were made earlier, and aren't among the times below.", "known_error": "It missed 5 measured barriers in oxides by 0.42 eV on average (at worst 1.16 too low).", "doubts": ["Some of these results are doubtful; see the notes after them."], "barrier_eV": 1.77, "notes_on_the_results": {"doubts": ["r²SCAN's barrier changed by +0.51 eV from the smaller supercell to the larger, so it may not be converged in the cell's size.", "In r²SCAN a form with the displaced host atom further from the guest, or the host further rearranged, lies up to 0.1 eV below the lowest compact form. It isn't the zero here, so the barrier may be too low by that much, or the defect may break up before it travels."]}}, {"method": "HSE06", "program": "dft", "how": "r²SCAN's value, plus the change from r²SCAN to HSE06 in self-consistent single points, in 72 sites at 520 eV with one mean-value k-point.", "known_error": "It missed 5 measured barriers in oxides by 0.44 eV on average (at worst 1.17 too low).", "barrier_eV": 1.62}, {"method": "RPA+ on r²SCAN's orbitals", "program": "dft", "how": "r²SCAN's value, plus the change from r²SCAN to exact exchange with random-phase correlation and a local short-range correction, evaluated once on r²SCAN's orbitals. That is for the whole cell of 72 sites at 500 eV, without the cores' correlation, at the one k-point (½, ½, 0).", "known_error": "It missed 5 measured barriers in oxides by 0.47 eV on average (at worst 1.16 too low). Another k-point moved its change by up to 0.24 eV in a test with a small gap, and by 0.03 or less in four others.", "barrier_eV": 1.53, "each_run_with_its_scf": ["14.7 minutes on 32 vCPUs, with 20 GiB", "17.1 minutes on 32 vCPUs, with 20 GiB"]}, {"method": "RPA+ on HSE06's orbitals", "program": "dft", "how": "HSE06's value, plus the change from HSE06 to exact exchange with random-phase correlation and a local short-range correction, evaluated once on HSE06's orbitals. That is for the whole cell of 72 sites at 500 eV, without the cores' correlation, at the one k-point (½, ½, 0).", "known_error": "It missed 5 measured barriers in oxides by 0.47 eV on average (at worst 1.16 too low). Other k-points moved its change by up to 0.05 eV in five hops in Si and Ge.", "barrier_eV": 1.55, "each_run_with_its_scf": ["20.1 minutes on 32 vCPUs, with 24 GiB", "22.0 minutes on 32 vCPUs, with 24 GiB"]}, {"method": "CCSD(T) embedded in RPA+", "program": "dft", "how": "The value in RPA+ on HSE06's orbitals, plus the change when coupled cluster with singles, doubles and perturbative triples replaces it for a region around the defect, in the same cell and at the same k-point. It keeps about 8 to 11 virtual natural orbitals for each occupied one, with an MP2 correction for more. The rest of the crystal stays in RPA+.", "known_error": "It missed 5 measured barriers in oxides by 0.46 eV on average (at worst 1.13 too low). A larger region or more virtual orbitals moved it by up to 0.03 eV in five simple closed-shell hops.", "why_null": "It wasn't run, since a region of whole shells, with all the nearest neighbours of the atoms that change, would have over about 48 occupied orbitals, the limit that was set for these machines' memory.", "barrier_eV": null}], "structures": {"about": "r²SCAN's places in the smaller cell, in Å, of the atoms near the change, at the minimum and then at the saddle, where like atoms are paired by nearness. The saddle needn't lie beside the minimum, so the arrows needn't show a single hop, and an atom's periodic image may be nearer to the guest than the place that is shown.", "unit_cell_ang": [[4.986, 0.0, 0.0], [-2.493, 4.318, 0.0], [0.0, 0.0, 5.677]], "supercell_ang": [[9.973, 0.0, 0.0], [-4.986, 8.637, 0.0], [0.0, 0.0, 11.354]], "atoms": ["W 0.00 0.00 0.00 → 0.38 0.16 -0.26", "O -1.00 -0.65 -1.35 → -0.71 0.02 -1.72", "O 3.82 -0.94 -1.04 → 4.46 -0.92 -1.53", "Ge 1.31 0.27 -2.94 → -0.20 -2.31 -0.42", "Ge 3.55 -1.74 -2.59 → 2.90 -0.64 -2.20", "Ge 4.93 -0.16 0.01 → 5.20 -0.21 -0.08", "O 1.50 0.33 -0.79 → 2.10 0.19 -0.78", "O 3.10 0.22 -3.37 → 2.57 0.40 -3.53", "O 1.52 -1.63 -2.71 → 1.95 -2.08 -2.46", "O -0.55 1.59 0.62 → -0.48 1.52 0.66", "O 0.09 -1.22 1.31 → 0.13 -1.06 1.31", "Ge -2.66 -0.54 -2.07 → -2.44 -0.29 -2.13", "O 2.07 -2.79 0.50 → 1.66 -2.96 0.44", "O -0.76 -4.21 -0.58 → -0.80 -4.73 -0.58", "O 5.19 -1.31 -4.50 → 5.04 -1.05 -4.33", "O -0.76 2.24 -2.37 → -0.66 2.45 -2.56", "O 6.50 0.14 -0.71 → 6.85 0.11 -0.58", "O -2.59 0.47 -3.46 → -2.70 0.75 -3.48", "Ge 1.12 -2.56 1.94 → 0.99 -2.45 2.06", "O 5.04 -1.13 1.46 → 5.04 -1.31 1.25", "O -3.05 -2.17 -2.50 → -2.77 -1.94 -2.57", "O -0.31 -1.30 -4.70 → -0.07 -1.16 -4.35", "O 4.39 1.43 0.46 → 4.53 1.30 0.42", "O -3.08 -2.94 0.33 → -2.86 -3.05 0.46", "O 5.21 -4.11 -3.51 → 4.95 -3.56 -3.28", "Ge 6.12 -2.70 -3.98 → 6.08 -2.38 -3.86", "Ge 0.74 -2.54 -4.05 → 0.95 -2.50 -3.88", "Ge 3.88 1.73 -3.88 → 3.51 1.79 -4.04", "Ge -1.57 1.83 -3.89 → -1.55 1.98 -3.97", "O -0.21 -3.81 -3.38 → -0.09 -3.75 -3.21", "O -0.51 1.45 -5.24 → -0.47 1.46 -5.24", "O 4.30 -4.13 -0.63 → 4.13 -4.08 -0.56", "O 0.00 -3.80 2.37 → -0.17 -3.67 2.46", "O 4.72 2.21 -2.44 → 4.57 2.06 -2.67", "Ge 0.11 -4.80 -1.96 → 0.11 -5.06 -2.05", "O 2.64 2.86 -4.38 → 2.44 3.12 -4.35", "Ge 0.04 -0.07 -5.91 → 0.13 -0.10 -5.74", "O 1.77 0.10 -6.17 → 1.79 0.14 -6.25", "O 1.97 -2.92 -5.23 → 1.93 -2.80 -5.28"]}, "run_times": ["r²SCAN single point, in the DFT code, 2 runs (73 atoms): 9 s each on 16 vCPUs (AMD EPYC).", "HSE06 single point, in the DFT code, 2 runs (73 atoms): 47 to 52 s each on 16 vCPUs (AMD EPYC).", "RPA+ single point on r²SCAN's orbitals, in the DFT code, 2 runs (73 atoms): 883 to 1,027 s each on 32 vCPUs (AMD EPYC).", "RPA+ single point on HSE06's orbitals, in the DFT code, 2 runs (73 atoms): 1,207 to 1,322 s each on 32 vCPUs (AMD EPYC)."]}